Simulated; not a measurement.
{"material": "amorphous C₇₈H₂₂ at 2.332 g/cm³", "family": "covalent amorphous films", "design": {"base": "C", "second": "H", "second_percent": 22, "third": null, "third_percent": 0, "fourth": null, "fourth_percent": 0, "packing": 78}, "nominal_atomic_percent": {"C": 78.0, "H": 22.0}, "method": "One cell of this glass, which learned potentials quenched from the melt and DFT then relaxed. One cell's values scatter about the glass's. Springs hindered gas molecules from forming while it was hot, and where there is Si they also hinder any O from bonding to C or H. The density is an input. So fast a quench leaves far more dangling bonds than a real film has, and the composition may really crystallise or unmix. VASP then calculated the cells in r²SCAN+rVV10 at one k-point, without spin. A cell counts as relaxed if no force is over 0.15 eV/Å. A learned potential proposes how the ions follow a strain or a field, and directions in which it slides are pinned. That can leave one cell's modulus a fifth too high. The moduli are Voigt's averages, an upper bound. Neighbours are counted within 0.4 Å of the sum of their covalent radii but not across four-membered rings, and their means are over the atoms other than hydrogen. The mean bond length averages each kind of bond's median, and leaves out bonds to hydrogen. The formation energy is from the elements' crystals and molecules, whose runs had their own cutoff and k-meshes, with no correction. The electrons' responses are plain r²SCAN's. The spectrum is of independent electrons on a finer mesh, with the empty bands raised by HSE06's shift. The index is at 633 nm, from ε∞ in a finite field, with that spectrum's dispersion. A defect's absorption can pull a cell's index below √ε∞.", "check_against_measurements": {"summary": "Against measurements on deposited films, at their measured densities, this method's mean error, and its root-mean-square error in a change, were: Young's modulus 15% high and 31% (9 cases, and 4 with no value); index 31% high and 76% (10 cases, and 7 with no value); dielectric constant κ 4% low and 23% (13 cases, and 1 with no value). Over amorphous materials of all sorts, they were 1% high and 2% for 50 bond lengths, and 1% high and 13% for 53 coordination numbers. The index did no better than predicting no change. No formation energy or thermal conductivity was compared.", "properties": {"Young's modulus": {"bar": "missed, with an error in a change of 31%, against a bar of 22% and 143% for predicting no change", "least_change_taken_as_resolved": "37%"}, "dielectric constant κ": {"bar": "missed, with an error in a change of 23%, against a bar of 15% and 40% for predicting no change", "least_change_taken_as_resolved": "27%"}, "mean bond length": {"bar": "missed, with an error in a change of 2.7% among films, against a bar of 2% and 22% for predicting no change", "least_change_taken_as_resolved": "4%"}, "mean coordination number": {"bar": "missed, with an error in a change of 13% (15% among films), against a bar of 10% and 69% for predicting no change", "least_change_taken_as_resolved": "17%"}}, "failed": {"refractive index": "an error in a change of 76%, against a bar of 3.5% and 18% for predicting no change"}}, "atoms_in_the_cell": {"C": 93, "H": 26}, "density_g_per_cm3": 2.332, "youngs_modulus_gpa": 299.954, "mean_coordination": 3.312, "mean_bond_length_angstrom": 1.458, "formation_energy_ev_per_atom": 0.354, "pressure_gpa": 10.9, "bulk_modulus_gpa": 217.061, "shear_modulus_gpa": 118.121, "failures": [], "structure_from_the_learned_potential": {"cubic_cell_side_angstrom": 9.337, "positions_angstrom": {"C": [[6.688, 4.651, 4.537], [0.117, 4.54, 4.879], [8.838, 6.504, 7.762], [5.987, 2.346, 7.804], [3.139, 2.239, 3.523], [1.602, 5.096, 2.859], [1.618, 1.554, 1.394], [6.785, 5.304, 2.192], [5.87, 8.288, 7.174], [8.77, 8.554, 1.539], [0.741, 4.17, 3.571], [7.623, 0.01, 5.631], [0.55, 2.946, 3.042], [6.263, 3.521, 5.43], [0.674, 0.378, 5.88], [8.223, 6.407, 0.92], [9.054, 7.403, 5.653], [4.399, 4.252, 8.647], [0.134, 1.843, 3.881], [2.342, 5.877, 8.434], [0.464, 6.496, 6.56], [1.64, 4.969, 1.47], [3.277, 1.337, 5.748], [5.753, 5.851, 4.858], [6.307, 0.005, 3.767], [4.397, 2.874, 3.813], [2.943, 1.976, 1.998], [3.87, 5.874, 6.679], [8.572, 2.199, 1.182], [6.482, 8.325, 5.86], [2.25, 5.891, 0.605], [2.087, 8.869, 9.148], [5.783, 8.32, 4.575], [6.179, 7.146, 7.949], [2.188, 6.053, 5.03], [2.396, 6.042, 3.609], [8.968, 8.74, 5.681], [6.315, 5.233, 0.834], [7.718, 1.695, 2.173], [1.028, 1.304, 4.828], [4.359, 8.093, 4.387], [0.803, 3.979, 0.822], [6.882, 1.945, 8.859], [4.547, 3.881, 1.638], [7.329, 6.404, 8.065], [7.313, 5.853, 0.044], [6.424, 4.27, 3.129], [1.763, 6.934, 7.337], [1.306, 8.298, 7.991], [2.804, 6.836, 6.225], [4.441, 8.81, 0.721], [5.314, 1.384, 7.109], [9.165, 7.461, 0.595], [6.184, 1.106, 0.387], [9.206, 7.82, 8.484], [1.627, 0.824, 0.06], [9.198, 3.429, 7.208], [0.752, 3.873, 6.119], [7.851, 6.162, 2.258], [8.209, 2.282, 9.168], [5.063, 3.722, 2.876], [3.501, 3.13, 9.119], [0.944, 1.3, 8.209], [7.4, 0.595, 4.292], [2.468, 1.647, 4.652], [2.894, 6.926, 1.229], [3.56, 2.993, 1.115], [4.99, 5.436, 6.055], [1.059, 0.3, 7.213], [5.448, 3.698, 7.708], [8.079, 6.68, 4.736], [6.641, 7.106, 4.981], [3.493, 5.306, 7.939], [5.617, 4.264, 6.537], [8.187, 1.414, 3.518], [5.124, 4.619, 0.585], [5.089, 2.67, 5.008], [5.791, 0.236, 2.538], [3.273, 8.047, 0.289], [8.64, 6.805, 3.324], [5.228, 0.201, 9.202], [0.598, 2.689, 1.568], [9.291, 2.413, 8.104], [5.306, 0.069, 7.739], [1.013, 5.364, 5.712], [1.099, 8.451, 3.348], [4.727, 8.773, 2.08], [9.263, 8.092, 2.845], [8.047, 5.162, 5.032], [3.119, 6.968, 2.638], [6.516, 1.095, 1.729], [4.574, 1.754, 5.921], [4.044, 7.942, 2.984]], "H": [[8.318, 4.034, 7.371], [2.847, 0.793, 6.573], [5.512, 6.973, 8.781], [7.596, 0.764, 6.423], [1.194, 3.825, 9.166], [2.908, 2.575, 8.414], [7.099, 3.43, 2.878], [3.591, 1.1, 1.89], [3.579, 7.567, 8.695], [5.121, 5.986, 3.981], [4.067, 7.202, 4.868], [9.173, 0.147, 1.198], [3.128, 7.845, 6.047], [3.804, 8.934, 4.808], [9.245, 5.698, 8.375], [7.872, 5.139, 6.104], [7.689, 8.614, 1.526], [1.205, 0.824, 2.065], [1.777, 9.135, 2.891], [9.151, 4.429, 0.688], [1.448, 8.044, 4.271], [1.6, 3.251, 5.9], [0.826, 7.163, 0.879], [0.208, 6.213, 3.391], [8.468, 8.592, 8.262], [7.113, 2.91, 5.734]]}}, "structure_relaxed_by_dft": {"cubic_cell_side_angstrom": 9.337, "positions_angstrom": {"C": [[6.68, 4.66, 4.543], [0.106, 4.544, 4.881], [8.845, 6.504, 7.751], [6.028, 2.338, 7.78], [3.142, 2.221, 3.537], [1.59, 5.096, 2.849], [1.614, 1.55, 1.41], [6.787, 5.299, 2.189], [5.857, 8.297, 7.182], [8.78, 8.563, 1.544], [0.703, 4.174, 3.564], [7.6, 0.039, 5.639], [0.528, 2.955, 3.035], [6.263, 3.528, 5.437], [0.653, 0.389, 5.89], [8.191, 6.429, 0.909], [9.05, 7.423, 5.647], [4.412, 4.232, 8.641], [0.105, 1.846, 3.877], [2.358, 5.865, 8.434], [0.474, 6.505, 6.552], [1.641, 4.965, 1.479], [3.266, 1.35, 5.769], [5.747, 5.862, 4.87], [6.294, 0.023, 3.77], [4.401, 2.851, 3.825], [2.941, 1.97, 2.012], [3.868, 5.853, 6.678], [8.568, 2.191, 1.174], [6.471, 8.343, 5.869], [2.297, 5.871, 0.605], [2.102, 8.857, 9.173], [5.773, 8.333, 4.581], [6.175, 7.149, 7.945], [2.192, 6.052, 5.021], [2.389, 6.044, 3.608], [8.935, 8.754, 5.701], [6.342, 5.182, 0.808], [7.695, 1.725, 2.165], [1.006, 1.305, 4.839], [4.354, 8.097, 4.379], [0.812, 3.974, 0.809], [6.897, 1.927, 8.842], [4.552, 3.853, 1.642], [7.325, 6.408, 8.052], [7.327, 5.821, 0.029], [6.407, 4.284, 3.138], [1.776, 6.933, 7.339], [1.337, 8.293, 7.989], [2.817, 6.827, 6.223], [4.437, 8.82, 0.714], [5.31, 1.394, 7.105], [9.156, 7.472, 0.586], [6.165, 1.125, 0.38], [9.212, 7.826, 8.467], [1.644, 0.8, 0.085], [9.222, 3.44, 7.222], [0.757, 3.891, 6.12], [7.822, 6.186, 2.257], [8.227, 2.248, 9.151], [5.056, 3.708, 2.884], [3.517, 3.107, 9.113], [0.957, 1.283, 8.201], [7.361, 0.635, 4.306], [2.452, 1.66, 4.674], [2.941, 6.894, 1.212], [3.566, 2.975, 1.116], [4.998, 5.443, 6.072], [1.084, 0.299, 7.221], [5.49, 3.695, 7.716], [8.07, 6.692, 4.744], [6.629, 7.124, 4.979], [3.498, 5.279, 7.937], [5.659, 4.279, 6.555], [8.159, 1.457, 3.526], [5.137, 4.599, 0.586], [5.084, 2.689, 5.025], [5.783, 0.237, 2.526], [3.293, 8.024, 0.284], [8.627, 6.813, 3.328], [5.188, 0.235, 9.191], [0.599, 2.685, 1.566], [9.308, 2.408, 8.097], [5.273, 0.078, 7.732], [1.014, 5.363, 5.712], [1.107, 8.459, 3.36], [4.74, 8.768, 2.069], [9.269, 8.093, 2.857], [8.038, 5.171, 5.041], [3.133, 6.954, 2.638], [6.495, 1.119, 1.723], [4.56, 1.779, 5.943], [4.048, 7.922, 2.975]], "H": [[8.334, 4.04, 7.402], [2.864, 0.772, 6.586], [5.487, 6.943, 8.756], [7.573, 0.782, 6.446], [1.238, 3.803, 9.171], [2.919, 2.563, 8.397], [7.072, 3.434, 2.892], [3.587, 1.09, 1.901], [3.6, 7.554, 8.685], [5.089, 5.98, 4.006], [4.075, 7.2, 4.86], [9.198, 0.153, 1.219], [3.157, 7.837, 6.07], [3.778, 8.934, 4.782], [9.253, 5.688, 8.354], [7.862, 5.129, 6.117], [7.697, 8.649, 1.528], [1.198, 0.83, 2.094], [1.789, 9.146, 2.906], [9.16, 4.413, 0.63], [1.478, 8.037, 4.271], [1.606, 3.263, 5.903], [0.809, 7.145, 0.874], [0.17, 6.187, 3.388], [8.484, 8.606, 8.226], [7.108, 2.9, 5.742]]}}, "run_times": ["melt and quenches on learned NEPs in LAMMPS, and an anneal on PET-MAD-S 1.6, 6 runs (118 to 119 atoms): 5,375 to 9,126 s each on 4 vCPUs (AMD EPYC).", "r²SCAN+rVV10 relaxation in VASP, 6 runs (118 to 119 atoms): 313 to 857 s each on 16 vCPUs (AMD EPYC, Intel Xeon).", "r²SCAN response to a field in VASP, with no result, 3 runs: 32 to 54 s each on 16 vCPUs (AMD EPYC, Intel Xeon).", "r²SCAN+rVV10 elastic constants in VASP, 6 runs (118 to 119 atoms): 567 to 953 s each on 16 vCPUs (AMD EPYC, Intel Xeon).", "HSE06 levels in VASP, 4 runs (118 atoms): 67 to 139 s each on 16 vCPUs (AMD EPYC).", "r²SCAN optical spectrum in VASP, 4 runs (118 atoms): 295 to 368 s each on 16 vCPUs (AMD EPYC).", "r²SCAN response to a field in VASP (118 atoms): 1,453 s on 16 vCPUs (AMD EPYC).", "r²SCAN+rVV10 force constants in VASP (118 atoms): 593 s on 16 vCPUs (AMD EPYC)."]}